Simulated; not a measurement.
{"formula": "Li6Eu5Sn9", "space_group": "Cmcm", "property": "orbital make-up of the electronic states", "method": {"name": "r²SCAN, with Löwdin's projections of the states", "program": "our DFT code", "known_error": "In our tests on 61 crystals, our DFT code and VASP agreed within 0.05 eV on a centre and 1 point on a share nine times in ten, but another choice of orbitals often changes a share by 10 to 60% of itself, and typically moves a centre by 0.1 eV, or by 0.3 for an early metal's d and 0.7 for a metal's p."}, "notes": ["Our DFT code projects the states on free atoms' orbitals, made orthogonal by Löwdin's method, and our own script averages over energy, so counts and shares are approximate.", "A shell's centre is the mean energy of the middle 80% of its filled states, over all its element's atoms, and its marks are the means around their 10% and 90% points. Its count includes its share of the bonds, so a formally empty shell has one too.", "Energies are from the Fermi level, and states are counted down to −12 eV, or −17 for Eu 5d, Sn 5s and Sn 5p. A shell may have gaps between its marks, so its centre is a mean and needn't be a level. Weight in a distant band can pull a mark far out, and the centre too.", "Densities of states are of both spins, and are converged to about 5%, except beside narrow peaks and in dips. Those at the Fermi level are averaged over about 0.1 eV, so beside a steep edge they take in its tail.", "The rest of the states lies in shells that aren't named, such as most elements' outer s, or in no orbital, as between the atoms. Most metals' empty p shells aren't projected on, so their neighbours' counts and shares take in part of that weight.", "The d shell of Eu is wide enough to take in part of the neighbours' states, so its weight in the filled states and at the Fermi level can be too high.", "These states are calculated without spin–orbit coupling, which would split Eu 4f and Sn 5p.", "The remaining notes are on the crystal's structure and ground state.", "r²SCAN puts Eu's filled 4f levels too high, which narrows the gap of a compound of divalent Eu or closes it, and its volume can be 5% too small.", "r²SCAN can choose the wrong magnetic order in a metal."], "caution": "The crystal's structure or ground state is in some doubt; see the notes after the results.", "values": {"filled_shells": {"Eu 5d": {"electrons_per_atom": 1.6, "centre_eV": -2.56, "lower_mark_eV": -7.7, "upper_mark_eV": -0.5}, "Eu 4f": {"electrons_per_atom": 6.9, "centre_eV": -0.3, "lower_mark_eV": -0.4, "upper_mark_eV": -0.2}, "Sn 5s": {"electrons_per_atom": 1.4, "centre_eV": -7.36, "lower_mark_eV": -9.2, "upper_mark_eV": -4.2}, "Sn 5p": {"electrons_per_atom": 3.0, "centre_eV": -2.17, "lower_mark_eV": -5.1, "upper_mark_eV": -0.9}}, "states_at_the_fermi_level_per_eV_per_atom": 0.34, "mean_states_per_eV_per_atom_in_ranges_from_the_fermi_level": {"−1.5 to 0 eV": 1.55, "−0.3 to 0 eV": 3.33, "0 to 0.3 eV": 0.22, "0 to 1.5 eV": 0.39}, "shares_at_the_fermi_level_percent": {"Eu 4f": 46, "Sn 5p": 25, "Eu 5d": 23, "Sn 5s": 1, "the rest": 5}, "states_at_the_fermi_level_per_eV_per_atom_of_its_element": {"Eu 5d": 0.31, "Eu 4f": 0.64, "Sn 5s": 0.011, "Sn 5p": 0.19}}, "structure": {"cell": {"a": 4.796, "b": 28.866, "c": 15.04}, "sites": [["Li", "8f", 0, 0.099, 0.153], ["Li", "8f", 0, 0.1615, 0.5246], ["Li", "8f", 0, 0.2645, 0.0541], ["Eu", "4c", 0, 0.2006, 0.25], ["Eu", "4c", 0, 0.3422, 0.25], ["Eu", "4c", 0, 0.4914, 0.25], ["Eu", "8f", 0, 0.4326, 0.0062], ["Sn", "4c", 0, 0.6108, 0.25], ["Sn", "8f", 0, 0.0077, 0.0948], ["Sn", "8f", 0, 0.0886, 0.6538], ["Sn", "8f", 0, 0.2329, 0.6524], ["Sn", "8f", 0, 0.3296, 0.593]], "relaxed_in": "r²SCAN", "starting_structure": "a measured one from the Crystallography Open Database"}, "ground_state": {"method": "r²SCAN", "program": "our DFT code", "energy_above_hull_meV_per_atom": 0, "magnetic_order": "ferrimagnetic", "kind_of_order_is_decided_in_this_method": false}, "notes_on_the_results": {"notes": ["Within 1.5 eV of the Fermi level the density of states, per eV and atom and averaged over about 0.1 eV, is highest (7.06) at −0.30 eV. It stays above half of that from −0.42 to −0.18 eV. Within 1.5 eV of the Fermi level it is lowest (0.20) at +0.25 eV.", "The remaining notes are on the crystal's structure and ground state.", "The magnetic order is undecided, since the lowest states are too close to rank with confidence.", "Spin–orbit coupling takes the ground state's density of states at the Fermi level from 0.34 to 0.83 per eV per atom. So large a change may come from a sharp peak, and is then unreliable."]}, "run_times": {"this_property": ["Our DFT code, r²SCAN single point with density of states (40 atoms, 192 k-points, 980-point k-mesh for the density of states, spin-polarised): 40 min on 16 vCPUs (Intel Xeon)."]}}